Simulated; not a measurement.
{"formula": "C12H8O4", "space_group": "P-1", "property": "effective masses", "method": {"name": "r²SCAN+rVV10 without spin–orbit coupling or phonons, as the bare bands' conductivity masses, averaged over each edge's carriers at 300 K", "program": "The DFT code and BoltzTraP2 26.3.1"}, "notes": ["A carrier's mass is the harmonic mean over directions.", "The distance to the next band is the least at one k-point, among the states within 0.1 eV of the edge.", "Values are capped at 50 mₑ. A heavier mass is only rough, and the interpolation's noise can make it far too light.", "Coordinates of k are in the reciprocal axes of the conventional cell.", "The remaining notes are on the crystal's structure and ground state.", "In a crystal of molecules, the gap in r²SCAN+rVV10 was typically 35 to 45% narrower than by G₀W₀ in our tests."], "caution": "Some of these results are doubtful; see the notes after them.", "values": {"electron_mass_mₑ": 1.7, "electron_masses_by_direction_mₑ": {"at 12° from [01−1]": 0.91, "at 3° from a": 2.2, "at 16° from [011]": 5.1}, "electron_density_of_states_mass_mₑ": 2.0, "effective_density_of_conduction_states_at_300_K_per_cm3": 7e+19, "conduction_bottom_at": "zone-boundary point k = (−0.5, 0.5, 0.5)", "distance_to_the_next_conduction_band_eV": 1.15, "hole_mass_mₑ": 7.2, "hole_masses_by_direction_mₑ": {"along a": 2.5, "at 3° from b": 43, "normal to the ab plane": "over 50"}, "hole_density_of_states_mass_mₑ": 8.7, "effective_density_of_valence_states_at_300_K_per_cm3": 6.5e+20, "valence_top_at": "zone-boundary point k = (0, 0, 0.5)", "distance_to_the_next_valence_band_eV": 0.68}, "structure": {"cell": {"a": 3.636, "b": 6.235, "c": 9.678, "alpha": 87.64, "beta": 96.12, "gamma": 93.79}, "sites": [["C", "2i", -0.0643, 0.1024, 0.0137], ["C", "2i", -0.0654, 0.1624, 0.1531], ["C", "2i", 0.189, 0.7625, 0.0993], ["C", "2i", 0.0549, 1.0271, 0.261], ["C", "2i", 0.1845, 0.8256, 0.2339], ["C", "2i", 0.3216, 0.6806, 0.3496], ["H", "2i", -0.1671, 0.3164, 0.1737], ["H", "2i", 0.0537, 1.0729, 0.3675], ["H", "2i", 0.2915, 0.6079, 0.0806], ["H", "2i", 0.3752, 0.6366, 0.5481], ["O", "2i", 0.2672, 0.7414, 0.4737], ["O", "2i", 0.4767, 0.5156, 0.33]], "relaxed_in": "r²SCAN+rVV10", "starting_structure": "a measured one from the Crystallography Open Database"}, "ground_state": {"method": "r²SCAN+rVV10", "program": "dft", "energy_above_hull_meV_per_atom": 167, "magnetic_order": "none"}, "notes_on_the_results": {"notes": ["Holes, whose edge lies at the zone-boundary point k = (0, 0, 0.5): 2.55 mₑ along a, 43.1 at 3° from b and 460 normal to the ab plane, with a harmonic mean of 7.18. Their density-of-states mass, with all bands and valleys, is 8.72 mₑ. At the edge's own wavevector, the next band lies 0.74 eV lower. Among the states within 0.1 eV of the edge, that vertical distance falls to about 0.68 eV.", "The remaining notes are on the crystal's structure and ground state.", "The crystal's relaxation moved far from the starting structure.", "Its volume ends 7% smaller and its cell's b ends 17% shorter than in the measured structure from which it began. The calculation leaves out thermal and zero-point expansion."], "on_the_method": {"known_error": "We have no test on crystals of molecules or on bands as narrow as its holes', whose masses depend strongly on the functional, and whose real carriers often hop as small polarons."}}, "run_times": {"this_property": ["r²SCAN+rVV10 single point with band energies, 5 runs (24 atoms, 48 k-points): from 9 s (bands at 136 k-points) to 12 s (bands at 320 k-points) on 16 vCPUs (AMD EPYC), summing to 52 s.", "BoltzTraP2, band interpolation and Boltzmann transport (24 atoms, 2 bands, 672 irreducible k-points): 8 s on 4 vCPUs (AMD EPYC).", "Together these used 14 vCPU-minutes."]}}